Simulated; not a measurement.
{"formula": "C28H32N16", "space_group": "P-1", "property": "electric field gradients and quadrupole couplings", "method": {"name": "r²SCAN+rVV10", "program": "dft", "known_error": "In our tests on 74 crystals, 83 quadrupole couplings of various elements lay typically 10% from the measured ones, and within 25% four times in five, though small ones can be far off."}, "notes": ["The gradients are for atoms at rest. Vzz is the tensor's principal value of largest size. A coupling is the size of eQVzz/h, for the isotope's tabulated quadrupole moment Q (Stone, IAEA, INDC(NDS)-0833, 2021). A site's number counts its element's sites in the structure's order.", "Our tests had no ²H, and no ¹⁴N in a molecule. Where water or a CH₃, NH₃ or NH₄ group turns, a measured coupling is an average, and can be far smaller.", "The remaining notes are on the crystal's structure and ground state.", "In a crystal of molecules, the gap in r²SCAN+rVV10 was typically 35 to 45% narrower than by G₀W₀ in our tests."], "caution": "Some of these results are doubtful; see the notes after them.", "structure": {"cell": {"a": 6.921, "b": 10.057, "c": 10.637, "alpha": 78.42, "beta": 73.92, "gamma": 73.39}, "sites": [["C", "2i", 0.0126, 0.4839, 0.271], ["C", "2i", 0.0221, 0.6289, 0.6121], ["C", "2i", 0.2191, 0.1241, 0.0573], ["C", "2i", 0.2348, 0.4563, 0.189], ["C", "2i", 0.2297, 0.9828, 0.0701], ["C", "2i", 0.2488, 0.5971, 0.5375], ["C", "2i", 0.2413, 0.8515, 0.439], ["C", "2i", 0.2461, 0.2024, 0.9328], ["C", "2i", 0.273, 0.7669, 0.9817], ["C", "2i", 0.2708, 0.9153, 0.9593], ["C", "2i", 0.2835, 0.1371, 0.8221], ["C", "2i", 0.3, 0.6998, 0.4142], ["C", "2i", 0.2987, 0.994, 0.8338], ["C", "2i", 0.3475, 0.9303, 0.7124], ["H", "2i", 0.0231, 0.2691, 0.3524], ["H", "2i", 0.0268, 0.4141, 0.6941], ["H", "2i", 0.079, 0.3635, 0.4536], ["H", "2i", 0.091, 0.5093, 0.7926], ["H", "2i", 0.0742, 0.8908, 0.4697], ["H", "2i", 0.186, 0.1726, 0.1456], ["H", "2i", 0.202, 0.9228, 0.167], ["H", "2i", 0.218, 0.6965, 0.3411], ["H", "2i", 0.2379, 0.3133, 0.9221], ["H", "2i", 0.279, 0.3606, 0.1439], ["H", "2i", 0.2932, 0.4918, 0.5087], ["H", "2i", 0.2977, 0.9196, 0.3508], ["H", "2i", 0.3027, 0.196, 0.7241], ["H", "2i", 0.3447, 0.5938, 0.6053], ["H", "2i", 0.3459, 0.4485, 0.2472], ["H", "2i", 0.4652, 0.6691, 0.3673], ["N", "2i", 0.2092, 0.9393, 0.6439], ["N", "2i", 0.2596, 0.5699, 0.0815], ["N", "2i", 0.2675, 0.6928, 0.1014], ["N", "2i", 0.2598, 0.5638, 0.9583], ["N", "2i", 0.2693, 0.6882, 0.8931], ["N", "2i", 0.3244, 0.8698, 0.5446], ["N", "2i", 0.4609, 0.1408, 0.3446], ["N", "2i", 0.4789, 0.1788, 0.4514]], "relaxed_in": "r²SCAN+rVV10", "starting_structure": "a measured one from the Crystallography Open Database"}, "values": {"sites": {"C1": {"Vzz_1e21_V_per_m2": 0.95, "asymmetry": 0.67}, "C2": {"Vzz_1e21_V_per_m2": 0.56, "asymmetry": 0.95}, "C3": {"Vzz_1e21_V_per_m2": 3.14, "asymmetry": 0.11}, "C4": {"Vzz_1e21_V_per_m2": 4.02, "asymmetry": 0.14}, "C5": {"Vzz_1e21_V_per_m2": 3.03, "asymmetry": 0.2}, "C6": {"Vzz_1e21_V_per_m2": -0.47, "asymmetry": 0.74}, "C7": {"Vzz_1e21_V_per_m2": 4.11, "asymmetry": 0.17}, "C8": {"Vzz_1e21_V_per_m2": 3.13, "asymmetry": 0.05}, "C9": {"Vzz_1e21_V_per_m2": -1.78, "asymmetry": 0.51}, "C10": {"Vzz_1e21_V_per_m2": 2.06, "asymmetry": 0.79}, "C11": {"Vzz_1e21_V_per_m2": 2.87, "asymmetry": 0.19}, "C12": {"Vzz_1e21_V_per_m2": 1.05, "asymmetry": 0.53}, "C13": {"Vzz_1e21_V_per_m2": 1.85, "asymmetry": 0.79}, "C14": {"Vzz_1e21_V_per_m2": -1.62, "asymmetry": 0.66}, "H1": {"Vzz_1e21_V_per_m2": 2.72, "asymmetry": 0.05, "isotope": "2H", "quadrupole_coupling_size_MHz": 0.188, "highest_NQR_line_MHz": 0.143}, "H2": {"Vzz_1e21_V_per_m2": 2.71, "asymmetry": 0.03, "isotope": "2H", "quadrupole_coupling_size_MHz": 0.187, "highest_NQR_line_MHz": 0.142}, "H3": {"Vzz_1e21_V_per_m2": 2.7, "asymmetry": 0.03, "isotope": "2H", "quadrupole_coupling_size_MHz": 0.187, "highest_NQR_line_MHz": 0.142}, "H4": {"Vzz_1e21_V_per_m2": 2.65, "asymmetry": 0.03, "isotope": "2H", "quadrupole_coupling_size_MHz": 0.183, "highest_NQR_line_MHz": 0.139}, "H5": {"Vzz_1e21_V_per_m2": 2.72, "asymmetry": 0.07, "isotope": "2H", "quadrupole_coupling_size_MHz": 0.188, "highest_NQR_line_MHz": 0.145}, "H6": {"Vzz_1e21_V_per_m2": 2.89, "asymmetry": 0.07, "isotope": "2H", "quadrupole_coupling_size_MHz": 0.199, "highest_NQR_line_MHz": 0.153}, "H7": {"Vzz_1e21_V_per_m2": 2.91, "asymmetry": 0.06, "isotope": "2H", "quadrupole_coupling_size_MHz": 0.201, "highest_NQR_line_MHz": 0.154}, "H8": {"Vzz_1e21_V_per_m2": 2.7, "asymmetry": 0.05, "isotope": "2H", "quadrupole_coupling_size_MHz": 0.187, "highest_NQR_line_MHz": 0.142}, "H9": {"Vzz_1e21_V_per_m2": 2.8, "asymmetry": 0.07, "isotope": "2H", "quadrupole_coupling_size_MHz": 0.194, "highest_NQR_line_MHz": 0.148}, "H10": {"Vzz_1e21_V_per_m2": 2.75, "asymmetry": 0.07, "isotope": "2H", "quadrupole_coupling_size_MHz": 0.19, "highest_NQR_line_MHz": 0.146}, "H11": {"Vzz_1e21_V_per_m2": 2.7, "asymmetry": 0.03, "isotope": "2H", "quadrupole_coupling_size_MHz": 0.186, "highest_NQR_line_MHz": 0.141}, "H12": {"Vzz_1e21_V_per_m2": 2.68, "asymmetry": 0.08, "isotope": "2H", "quadrupole_coupling_size_MHz": 0.185, "highest_NQR_line_MHz": 0.142}, "H13": {"Vzz_1e21_V_per_m2": 2.83, "asymmetry": 0.06, "isotope": "2H", "quadrupole_coupling_size_MHz": 0.196, "highest_NQR_line_MHz": 0.15}, "H14": {"Vzz_1e21_V_per_m2": 2.69, "asymmetry": 0.02, "isotope": "2H", "quadrupole_coupling_size_MHz": 0.186, "highest_NQR_line_MHz": 0.14}, "H15": {"Vzz_1e21_V_per_m2": 2.71, "asymmetry": 0.07, "isotope": "2H", "quadrupole_coupling_size_MHz": 0.187, "highest_NQR_line_MHz": 0.143}, "H16": {"Vzz_1e21_V_per_m2": 2.76, "asymmetry": 0.04, "isotope": "2H", "quadrupole_coupling_size_MHz": 0.191, "highest_NQR_line_MHz": 0.145}, "N1": {"Vzz_1e21_V_per_m2": -8.91, "asymmetry": 0.56, "Vzz_axis": "at 68° to its shortest bond (to N)", "isotope": "14N", "quadrupole_coupling_size_MHz": 4.41, "highest_NQR_line_MHz": 3.93}, "N2": {"Vzz_1e21_V_per_m2": -5.19, "asymmetry": 0.82, "Vzz_axis": "at 88° to its shortest bond (to N)", "isotope": "14N", "quadrupole_coupling_size_MHz": 2.57, "highest_NQR_line_MHz": 2.45}, "N3": {"Vzz_1e21_V_per_m2": -8.9, "asymmetry": 0.54, "Vzz_axis": "along c", "isotope": "14N", "quadrupole_coupling_size_MHz": 4.4, "highest_NQR_line_MHz": 3.89}, "N4": {"Vzz_1e21_V_per_m2": -8.81, "asymmetry": 0.64, "Vzz_axis": "at 47° to its shortest bond (to N)", "isotope": "14N", "quadrupole_coupling_size_MHz": 4.36, "highest_NQR_line_MHz": 3.96}, "N5": {"Vzz_1e21_V_per_m2": -9.27, "asymmetry": 0.32, "Vzz_axis": "at 64° to its shortest bond (to N)", "isotope": "14N", "quadrupole_coupling_size_MHz": 4.58, "highest_NQR_line_MHz": 3.8}, "N6": {"Vzz_1e21_V_per_m2": -5.35, "asymmetry": 0.82, "Vzz_axis": "at 89° to its shortest bond (to N)", "isotope": "14N", "quadrupole_coupling_size_MHz": 2.64, "highest_NQR_line_MHz": 2.52}, "N7": {"Vzz_1e21_V_per_m2": -9.21, "asymmetry": 0.33, "Vzz_axis": "at 65° to its shortest bond (to N)", "isotope": "14N", "quadrupole_coupling_size_MHz": 4.55, "highest_NQR_line_MHz": 3.79}, "N8": {"Vzz_1e21_V_per_m2": -8.73, "asymmetry": 0.62, "Vzz_axis": "at 47° to its shortest bond (to N)", "isotope": "14N", "quadrupole_coupling_size_MHz": 4.32, "highest_NQR_line_MHz": 3.9}}}, "ground_state": {"method": "r²SCAN+rVV10", "program": "dft", "energy_above_hull_meV_per_atom": 244, "magnetic_order": "none"}, "notes_on_the_results": {"notes": ["By Löwdin's projections, N1's p orbital along the axis of Vzz holds 1.54 electrons, and the two across it 1.11 each on average; N5's p orbital along the axis of Vzz holds 1.55 electrons, and the two across it 1.10 each on average; N7's p orbital along the axis of Vzz holds 1.55 electrons, and the two across it 1.10 each on average. These counts move charge from anions to cations, so they compare only between sites with like neighbours, and to about 0.03 electron. In our tests such counts followed large changes of a gradient, but not always those of about 10%.", "Where the asymmetry is near 1, Vzz's sign and axis say little.", "The remaining notes are on the crystal's structure and ground state.", "Its volume ends 6% smaller than in the measured structure from which it began. The calculation leaves out thermal and zero-point expansion."]}, "run_times": {"this_property": ["r²SCAN+rVV10 single point with electric field gradients (76 atoms, 72 k-points): 26 s on 16 vCPUs (AMD EPYC).", "r²SCAN+rVV10 single point (76 atoms, 72 k-points): 1.7 min on 16 vCPUs (Intel Xeon).", "Together these used 34 vCPU-minutes."]}}